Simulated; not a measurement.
{"material": "monolayer PtSe₂ on Sn(100)", "family": "contacts to monolayer semiconductors", "design": {"channel": "PtSe2", "contact": "Sn", "face": null}, "system": "monolayer PtSe₂ on Sn(100)", "channel": "PtSe₂", "contact": "Sn", "contact_structure": "white tin", "contact_face": "(100)", "method": "One unstrained sheet on a slab of the contact, relaxed in r²SCAN+rVV10 by our DFT code, with 0.1 eV of Gaussian smearing, from a structure that the learned potential PET-MAD had chosen and relaxed. The Fermi level and the electrostatic potential are from r²SCAN+rVV10 single points in our DFT code. The work of separation is from r²SCAN+rVV10 single points on the whole and its two parts, in our DFT code. The free sheet's HSE06 band edges, from our DFT code, with corrections for spin–orbit coupling and the k-mesh from r²SCAN+rVV10 in VASP 6.6.1 (our patched build), are placed by the electrostatic potential at the sheet's innermost atoms. The values are the cells' weighted mean. The sheet can shift the work function even of this contact's underside, so that is taken from a single point on each bare slab, with the contact's atoms left in place, in r²SCAN+rVV10 in our DFT code. The change in the vacuum level is counted from that bare underside too, so it includes any change that the sheet makes by moving the contact's top atoms.", "check_against_measurements": {"summary": "Against published spectra of 18 monolayers on clean conductors (such as those of Bruix et al.), hole barriers were 0.20 eV off (root mean square, and 0.64 at worst), and the change from one channel to another 0.13 eV off, while three monolayer transistors' electron barriers (Xing et al. and Liu et al.) were 0.16 to 0.63 eV under the calculated ones. The change from one contact to another is much less sure: in those spectra it was 0.23 eV off, no better than predicting no change (0.20), and in devices, mostly of thicker flakes that were calculated as one sheet, it was 0.34 eV off against 0.42, a gain that rests on one laboratory's series, with only 5 of 14 large calculated changes measured at half their size or more. One more measured contact gave no result, as its relaxation didn't settle. A later comparison, with one spectrum each of MoSSe, WSSe, PtTe₂, phosphorene, arsenene and PbI₂ (such as that of Sakano et al.), was worse: their hole barriers were 0.38 eV off (0.73 for phosphorene), and a change of channel 0.41 eV, against 0.73 for predicting none. Beyond those, only the dichalcogenides of Mo and W, PtSe₂, InSe and GaSe were compared. The other properties, the metallic compounds and most of the other contacts weren't.", "properties": {"electron barrier": {"bar": "missed, with an error of 0.23 eV in a change of contact in spectra, against 0.20 for predicting no change, though it met the bar in devices and, over all the spectra, for a change of channel", "least_change_taken_as_resolved": "0.45 eV"}, "hole barrier": {"bar": "missed, with an error of 0.23 eV in a change of contact in spectra, against 0.20 for predicting no change, though it met the bar in devices and, over all the spectra, for a change of channel", "least_change_taken_as_resolved": "0.45 eV"}}, "failed": {"a barrier's change between two contacts, against spectra": "an error in a change of 0.23 eV, against a bar of 0.40 and 0.20 for predicting no change, though it beat that against devices"}}, "limits": "This is an ideal, clean and static contact to an undoped sheet, unlike a metal that is evaporated straight onto one. The free sheet's edges are moved rigidly, which leaves out the contact's screening of the gap and the mixing of their states. Barriers read from transistors can be far lower. Only pure Fe, Co and Ni have spin, and no charge density wave is looked for, though a contact's free top layer can relax into one. A thin slab's work function and the change in its vacuum level swing with its thickness, and the sheet can settle differently on each slab. Here the two slabs' changes are 0.19 eV apart (4.5% of the work function).", "definitions": "The electron barrier is the sheet's conduction edge less the Fermi level, and the hole barrier the Fermi level less its valence edge. The spacing is between the two facing planes of atoms. The work of separation parts the two without letting either relax.", "free_sheet": {"structure": "1T", "lattice_A": [3.684, 3.684], "ionisation_energy_eV": 5.874, "electron_affinity_eV": 4.133}, "values": {"electron_barrier_eV": null, "hole_barrier_eV": null, "work_function_of_slab_underside_eV": 4.18, "vacuum_level_change_on_adding_sheet_eV": 0.612, "rigid_work_of_separation_J_per_m2": 0.492, "spacing_between_outer_planes_A": 2.977}, "cells": [{"contact_thickness": "4 planes", "contact_strains": [0.0417, -0.0429], "area_A2": 129.32, "weight": 0.5, "values": {"electron_barrier_eV": null, "hole_barrier_eV": null, "work_function_of_slab_underside_eV": 4.113, "vacuum_level_change_on_adding_sheet_eV": 0.706, "rigid_work_of_separation_J_per_m2": 0.493, "spacing_between_outer_planes_A": 3.033}, "largest_force_eV_per_A": 0.025, "structure_from_learned_potential": {"cell_A": [[0.0, 6.382, 0.0], [-20.264, -3.191, 0.0], [0.0, 0.0, 28.447]], "symbols": ["Pt", "Se", "Se", "Pt", "Se", "Se", "Pt", "Se", "Se", "Pt", "Se", "Se", "Pt", "Se", "Se", "Pt", "Se", "Se", "Pt", "Se", "Se", "Pt", "Se", "Se", "Pt", "Se", "Se", "Pt", "Se", "Se", "Pt", "Se", "Se", "Sn", "Sn", "Sn", "Sn", "Sn", "Sn", "Sn", "Sn", "Sn", "Sn", "Sn", "Sn", "Sn", "Sn", "Sn", "Sn", "Sn", "Sn", "Sn", "Sn", "Sn", "Sn", "Sn", "Sn", "Sn", "Sn", "Sn", "Sn", "Sn", "Sn", "Sn", "Sn", "Sn", "Sn", "Sn", "Sn", "Sn", "Sn", "Sn", "Sn", "Sn", "Sn", "Sn", "Sn", "Sn", "Sn", "Sn", "Sn", "Sn", "Sn", "Sn", "Sn", "Sn", "Sn", "Sn", "Sn"], "positions_A": [[-21.159, 3.626, 20.095], [-21.16, 5.751, 21.447], [-19.314, 4.696, 18.771], [-17.481, 3.636, 20.109], [-17.476, 5.765, 21.443], [-15.643, 4.685, 18.767], [-19.327, 6.818, 20.104], [-19.334, 8.953, 21.443], [-17.488, 7.905, 18.781], [-13.802, 3.632, 20.085], [-13.801, 5.763, 21.422], [-11.959, 4.709, 18.748], [-15.633, 6.826, 20.089], [-15.633, 8.948, 21.443], [-13.806, 7.882, 18.748], [-10.112, 3.637, 20.075], [-10.124, 5.76, 21.428], [-8.278, 4.695, 18.757], [-11.958, 6.821, 20.077], [-11.952, 8.952, 21.414], [-10.101, 7.883, 18.757], [-6.43, 3.629, 20.086], [-6.43, 5.76, 21.429], [-4.568, 4.697, 18.773], [-8.274, 6.83, 20.093], [-8.281, 8.957, 21.426], [-6.431, 7.887, 18.758], [-2.744, 3.635, 20.114], [-2.748, 5.762, 21.443], [-0.906, 4.676, 18.773], [-4.591, 6.824, 20.097], [-4.605, 8.953, 21.443], [-2.75, 7.89, 18.784], [0.079, 0.012, 15.644], [-2.764, 1.346, 15.817], [-5.708, 2.699, 15.668], [-8.553, 4.102, 15.767], [-11.481, -0.961, 15.739], [-14.384, 0.474, 15.702], [-17.254, 1.796, 15.808], [-3.503, 4.777, 15.79], [-6.347, -0.229, 15.722], [-9.279, 1.153, 15.798], [-12.162, 2.486, 15.713], [-15.056, 3.915, 15.799], [-17.978, -1.144, 15.726], [-0.576, 3.461, 15.77], [-20.263, -0.0, 12.802], [-2.894, 4.558, 12.802], [-5.788, -0.456, 12.802], [-8.683, 0.911, 12.802], [-11.578, 2.279, 12.802], [-14.473, 3.646, 12.802], [-17.368, -1.368, 12.802], [-3.618, 1.708, 12.801], [-6.512, 3.076, 12.801], [-9.407, 4.443, 12.801], [-12.302, -0.571, 12.801], [-15.197, 0.797, 12.801], [-18.092, 2.164, 12.801], [-0.723, 0.341, 12.801], [-20.262, 3.19, 9.891], [-2.892, 1.367, 9.891], [-5.787, 2.734, 9.891], [-8.682, 4.102, 9.891], [-11.577, -0.913, 9.891], [-14.472, 0.455, 9.891], [-17.367, 1.822, 9.891], [-3.616, 4.899, 9.89], [-6.511, -0.115, 9.89], [-9.406, 1.252, 9.89], [-12.301, 2.62, 9.89], [-15.196, 3.987, 9.89], [-18.091, -1.027, 9.89], [-0.721, 3.531, 9.89], [-20.26, -0.001, 7.001], [-2.891, 4.557, 7.001], [-5.786, -0.457, 7.001], [-8.68, 0.91, 7.001], [-11.575, 2.278, 7.001], [-14.47, 3.645, 7.001], [-17.365, -1.369, 7.001], [-3.615, 1.708, 7.0], [-6.51, 3.075, 7.0], [-9.404, 4.442, 7.0], [-12.299, -0.572, 7.0], [-15.194, 0.796, 7.0], [-18.089, 2.163, 7.0], [-0.72, 0.34, 7.0]]}, "structure_after_dft": {"cell_A": [[0.0, 6.382, 0.0], [-20.264, -3.191, 0.0], [0.0, 0.0, 28.447]], "symbols": ["Pt", "Se", "Se", "Pt", "Se", "Se", "Pt", "Se", "Se", "Pt", "Se", "Se", "Pt", "Se", "Se", "Pt", "Se", "Se", "Pt", "Se", "Se", "Pt", "Se", "Se", "Pt", "Se", "Se", "Pt", "Se", "Se", "Pt", "Se", "Se", "Sn", "Sn", "Sn", "Sn", "Sn", "Sn", "Sn", "Sn", "Sn", "Sn", "Sn", "Sn", "Sn", "Sn", "Sn", "Sn", "Sn", "Sn", "Sn", "Sn", "Sn", "Sn", "Sn", "Sn", "Sn", "Sn", "Sn", "Sn", "Sn", "Sn", "Sn", "Sn", "Sn", "Sn", "Sn", "Sn", "Sn", "Sn", "Sn", "Sn", "Sn", "Sn", "Sn", "Sn", "Sn", "Sn", "Sn", "Sn", "Sn", "Sn", "Sn", "Sn", "Sn", "Sn", "Sn", "Sn"], "positions_A": [[-21.313, 3.789, 20.098], [-21.297, 5.921, 21.428], [-19.473, 4.854, 18.753], [-17.627, 3.794, 20.093], [-17.633, 5.917, 21.422], [-15.786, 4.851, 18.762], [-19.47, 6.983, 20.082], [-19.474, 9.111, 21.418], [-17.619, 8.055, 18.76], [-13.945, 3.794, 20.101], [-13.952, 5.925, 21.426], [-12.099, 4.864, 18.766], [-15.783, 6.985, 20.095], [-15.783, 9.111, 21.432], [-13.941, 8.047, 18.764], [-10.259, 3.797, 20.097], [-10.265, 5.919, 21.438], [-8.417, 4.856, 18.772], [-12.103, 6.982, 20.1], [-12.098, 9.111, 21.43], [-10.259, 8.046, 18.77], [-6.577, 3.788, 20.103], [-6.562, 5.92, 21.434], [-4.735, 4.855, 18.764], [-8.418, 6.988, 20.115], [-8.427, 9.116, 21.435], [-6.582, 8.045, 18.768], [-2.89, 3.796, 20.105], [-2.898, 5.918, 21.43], [-1.056, 4.85, 18.759], [-4.734, 6.984, 20.09], [-4.737, 9.11, 21.429], [-2.888, 8.048, 18.769], [0.221, -0.155, 15.617], [-2.642, 1.2, 15.718], [-5.552, 2.608, 15.634], [-8.434, 3.937, 15.695], [-11.313, -1.074, 15.664], [-14.243, 0.271, 15.637], [-17.109, 1.63, 15.698], [-3.339, 4.651, 15.788], [-6.221, -0.338, 15.796], [-9.11, 1.003, 15.792], [-12.04, 2.368, 15.799], [-14.898, 3.715, 15.8], [-17.833, -1.295, 15.79], [-0.422, 3.285, 15.803], [-20.263, -0.0, 12.846], [-2.894, 4.558, 12.846], [-5.788, -0.456, 12.846], [-8.683, 0.911, 12.846], [-11.578, 2.279, 12.846], [-14.473, 3.646, 12.846], [-17.368, -1.368, 12.846], [-3.618, 1.708, 12.846], [-6.512, 3.076, 12.846], [-9.407, 4.443, 12.846], [-12.302, -0.571, 12.846], [-15.197, 0.797, 12.846], [-18.092, 2.164, 12.846], [-0.723, 0.341, 12.846], [-20.262, 3.19, 9.912], [-2.892, 1.367, 9.912], [-5.787, 2.734, 9.912], [-8.682, 4.102, 9.912], [-11.577, -0.913, 9.912], [-14.472, 0.455, 9.912], [-17.367, 1.822, 9.912], [-3.616, 4.899, 9.911], [-6.511, -0.115, 9.911], [-9.406, 1.252, 9.911], [-12.301, 2.62, 9.911], [-15.196, 3.987, 9.911], [-18.091, -1.027, 9.911], [-0.721, 3.531, 9.911], [-20.26, -0.001, 7.042], [-2.891, 4.557, 7.042], [-5.786, -0.457, 7.042], [-8.68, 0.91, 7.042], [-11.575, 2.278, 7.042], [-14.47, 3.645, 7.042], [-17.365, -1.369, 7.042], [-3.615, 1.708, 7.041], [-6.51, 3.075, 7.041], [-9.404, 4.442, 7.041], [-12.299, -0.572, 7.041], [-15.194, 0.796, 7.041], [-18.089, 2.163, 7.041], [-0.72, 0.34, 7.041]]}}, {"contact_thickness": "5 planes", "contact_strains": [0.0417, -0.0429], "area_A2": 129.32, "weight": 0.5, "values": {"electron_barrier_eV": null, "hole_barrier_eV": null, "work_function_of_slab_underside_eV": 4.247, "vacuum_level_change_on_adding_sheet_eV": 0.517, "rigid_work_of_separation_J_per_m2": 0.491, "spacing_between_outer_planes_A": 2.921}, "largest_force_eV_per_A": 0.02, "structure_from_learned_potential": {"cell_A": [[0.0, 6.382, 0.0], [-20.264, -3.191, 0.0], [0.0, 0.0, 31.411]], "symbols": ["Pt", "Se", "Se", "Pt", "Se", "Se", "Pt", "Se", "Se", "Pt", "Se", "Se", "Pt", "Se", "Se", "Pt", "Se", "Se", "Pt", "Se", "Se", "Pt", "Se", "Se", "Pt", "Se", "Se", "Pt", "Se", "Se", "Pt", "Se", "Se", "Sn", "Sn", "Sn", "Sn", "Sn", "Sn", "Sn", "Sn", "Sn", "Sn", "Sn", "Sn", "Sn", "Sn", "Sn", "Sn", "Sn", "Sn", "Sn", "Sn", "Sn", "Sn", "Sn", "Sn", "Sn", "Sn", "Sn", "Sn", "Sn", "Sn", "Sn", "Sn", "Sn", "Sn", "Sn", "Sn", "Sn", "Sn", "Sn", "Sn", "Sn", "Sn", "Sn", "Sn", "Sn", "Sn", "Sn", "Sn", "Sn", "Sn", "Sn", "Sn", "Sn", "Sn", "Sn", "Sn", "Sn", "Sn", "Sn", "Sn", "Sn", "Sn", "Sn", "Sn", "Sn", "Sn", "Sn", "Sn", "Sn", "Sn"], "positions_A": [[-24.628, 3.617, 23.056], [-24.629, 5.742, 24.403], [-22.796, 4.682, 21.734], [-20.937, 3.615, 23.045], [-20.934, 5.748, 24.39], [-19.094, 4.687, 21.712], [-22.783, 6.812, 23.058], [-22.783, 8.934, 24.396], [-20.951, 7.863, 21.718], [-17.258, 3.625, 23.045], [-17.257, 5.75, 24.381], [-15.408, 4.674, 21.721], [-19.104, 6.809, 23.042], [-19.102, 8.94, 24.384], [-17.261, 7.888, 21.723], [-13.575, 3.622, 23.053], [-13.58, 5.756, 24.391], [-11.729, 4.7, 21.728], [-15.406, 6.818, 23.042], [-15.418, 8.941, 24.392], [-13.568, 7.878, 21.716], [-9.883, 3.628, 23.057], [-9.897, 5.746, 24.41], [-8.052, 4.684, 21.738], [-11.732, 6.811, 23.055], [-11.731, 8.944, 24.393], [-9.871, 7.869, 21.743], [-6.206, 3.611, 23.063], [-6.197, 5.747, 24.404], [-4.353, 4.68, 21.734], [-8.044, 6.814, 23.074], [-8.052, 8.943, 24.411], [-6.211, 7.874, 21.733], [0.056, -0.009, 18.575], [-2.762, 1.37, 18.769], [-5.753, 2.71, 18.604], [-8.56, 4.144, 18.717], [-11.508, -0.968, 18.697], [-14.384, 0.472, 18.61], [-17.256, 1.765, 18.762], [-3.564, 4.794, 18.756], [-6.362, -0.197, 18.649], [-9.36, 1.193, 18.787], [-12.196, 2.502, 18.639], [-15.108, 3.926, 18.76], [-18.012, -1.166, 18.681], [-0.576, 3.459, 18.695], [-20.263, -0.0, 15.745], [-2.894, 4.558, 15.745], [-5.788, -0.456, 15.745], [-8.683, 0.911, 15.745], [-11.578, 2.279, 15.745], [-14.473, 3.646, 15.745], [-17.368, -1.368, 15.745], [-3.618, 1.708, 15.744], [-6.512, 3.076, 15.744], [-9.407, 4.443, 15.744], [-12.302, -0.571, 15.744], [-15.197, 0.797, 15.744], [-18.092, 2.164, 15.744], [-0.723, 0.341, 15.744], [-20.262, 3.19, 12.828], [-2.892, 1.367, 12.828], [-5.787, 2.734, 12.828], [-8.682, 4.102, 12.828], [-11.577, -0.913, 12.828], [-14.472, 0.455, 12.828], [-17.367, 1.822, 12.828], [-3.616, 4.899, 12.827], [-6.511, -0.115, 12.827], [-9.406, 1.252, 12.827], [-12.301, 2.62, 12.827], [-15.196, 3.987, 12.827], [-18.091, -1.027, 12.827], [-0.721, 3.531, 12.827], [-20.26, -0.001, 9.894], [-2.891, 4.557, 9.894], [-5.786, -0.457, 9.894], [-8.68, 0.91, 9.894], [-11.575, 2.278, 9.894], [-14.47, 3.645, 9.894], [-17.365, -1.369, 9.894], [-3.615, 1.708, 9.893], [-6.51, 3.075, 9.893], [-9.404, 4.442, 9.893], [-12.299, -0.572, 9.893], [-15.194, 0.796, 9.893], [-18.089, 2.163, 9.893], [-0.72, 0.34, 9.893], [-20.259, 3.189, 7.001], [-2.889, 1.366, 7.001], [-5.784, 2.733, 7.001], [-8.679, 4.101, 7.001], [-11.574, -0.914, 7.001], [-14.469, 0.454, 7.001], [-17.364, 1.822, 7.001], [-3.613, 4.898, 7.0], [-6.508, -0.116, 7.0], [-9.403, 1.251, 7.0], [-12.298, 2.619, 7.0], [-15.193, 3.986, 7.0], [-18.088, -1.028, 7.0], [-0.718, 3.53, 7.0]]}, "structure_after_dft": {"cell_A": [[0.0, 6.382, 0.0], [-20.264, -3.191, 0.0], [0.0, 0.0, 31.411]], "symbols": ["Pt", "Se", "Se", "Pt", "Se", "Se", "Pt", "Se", "Se", "Pt", "Se", "Se", "Pt", "Se", "Se", "Pt", "Se", "Se", "Pt", "Se", "Se", "Pt", "Se", "Se", "Pt", "Se", "Se", "Pt", "Se", "Se", "Pt", "Se", "Se", "Sn", "Sn", "Sn", "Sn", "Sn", "Sn", "Sn", "Sn", "Sn", "Sn", "Sn", "Sn", "Sn", "Sn", "Sn", "Sn", "Sn", "Sn", "Sn", "Sn", "Sn", "Sn", "Sn", "Sn", "Sn", "Sn", "Sn", "Sn", "Sn", "Sn", "Sn", "Sn", "Sn", "Sn", "Sn", "Sn", "Sn", "Sn", "Sn", "Sn", "Sn", "Sn", "Sn", "Sn", "Sn", "Sn", "Sn", "Sn", "Sn", "Sn", "Sn", "Sn", "Sn", "Sn", "Sn", "Sn", "Sn", "Sn", "Sn", "Sn", "Sn", "Sn", "Sn", "Sn", "Sn", "Sn", "Sn", "Sn", "Sn", "Sn"], "positions_A": [[-24.674, 3.65, 22.94], [-24.68, 5.779, 24.282], [-22.828, 4.711, 21.628], [-20.987, 3.646, 22.956], [-20.976, 5.794, 24.28], [-19.137, 4.719, 21.596], [-22.834, 6.842, 22.946], [-22.842, 8.958, 24.283], [-20.997, 7.891, 21.599], [-17.305, 3.653, 22.942], [-17.315, 5.776, 24.275], [-15.463, 4.712, 21.613], [-19.148, 6.844, 22.93], [-19.153, 8.974, 24.273], [-17.294, 7.912, 21.623], [-13.622, 3.658, 22.946], [-13.626, 5.788, 24.285], [-11.771, 4.721, 21.616], [-15.453, 6.852, 22.958], [-15.457, 8.987, 24.289], [-13.608, 7.914, 21.605], [-9.929, 3.659, 22.958], [-9.941, 5.788, 24.295], [-8.091, 4.712, 21.624], [-11.781, 6.839, 22.951], [-11.783, 8.974, 24.282], [-9.935, 7.908, 21.626], [-6.255, 3.638, 22.956], [-6.246, 5.786, 24.282], [-4.408, 4.714, 21.612], [-8.097, 6.846, 22.956], [-8.1, 8.967, 24.293], [-6.256, 7.896, 21.605], [0.064, -0.02, 18.579], [-2.796, 1.324, 18.708], [-5.723, 2.712, 18.604], [-8.596, 4.074, 18.672], [-11.499, -0.969, 18.654], [-14.407, 0.424, 18.604], [-17.275, 1.761, 18.694], [-3.44, 4.724, 18.73], [-6.307, -0.263, 18.729], [-9.222, 1.092, 18.743], [-12.124, 2.438, 18.73], [-14.987, 3.837, 18.751], [-17.921, -1.218, 18.735], [-0.498, 3.395, 18.757], [-20.263, -0.0, 15.758], [-2.894, 4.558, 15.758], [-5.788, -0.456, 15.758], [-8.683, 0.911, 15.758], [-11.578, 2.279, 15.758], [-14.473, 3.646, 15.758], [-17.368, -1.368, 15.758], [-3.618, 1.708, 15.757], [-6.512, 3.076, 15.757], [-9.407, 4.443, 15.757], [-12.302, -0.571, 15.757], [-15.197, 0.797, 15.757], [-18.092, 2.164, 15.757], [-0.723, 0.341, 15.757], [-20.262, 3.19, 12.883], [-2.892, 1.367, 12.883], [-5.787, 2.734, 12.883], [-8.682, 4.102, 12.883], [-11.577, -0.913, 12.883], [-14.472, 0.455, 12.883], [-17.367, 1.822, 12.883], [-3.616, 4.899, 12.883], [-6.511, -0.115, 12.883], [-9.406, 1.252, 12.883], [-12.301, 2.62, 12.883], [-15.196, 3.987, 12.883], [-18.091, -1.027, 12.883], [-0.721, 3.531, 12.883], [-20.26, -0.001, 9.972], [-2.891, 4.557, 9.972], [-5.786, -0.457, 9.972], [-8.68, 0.91, 9.972], [-11.575, 2.278, 9.972], [-14.47, 3.645, 9.972], [-17.365, -1.369, 9.972], [-3.615, 1.708, 9.972], [-6.51, 3.075, 9.972], [-9.404, 4.442, 9.972], [-12.299, -0.572, 9.972], [-15.194, 0.796, 9.972], [-18.089, 2.163, 9.972], [-0.72, 0.34, 9.972], [-20.259, 3.189, 7.117], [-2.889, 1.366, 7.117], [-5.784, 2.733, 7.117], [-8.679, 4.101, 7.117], [-11.574, -0.914, 7.117], [-14.469, 0.454, 7.117], [-17.364, 1.822, 7.117], [-3.613, 4.898, 7.117], [-6.508, -0.116, 7.117], [-9.403, 1.251, 7.117], [-12.298, 2.619, 7.117], [-15.193, 3.986, 7.117], [-18.088, -1.028, 7.117], [-0.718, 3.53, 7.117]]}}], "notes_on_the_results": {"why_null": "Values of electron_barrier_eV and hole_barrier_eV that aren't known to be sound are left out."}, "run_times": ["starting structure from the learned potential PET-MAD, 2 runs (89 to 103 atoms): 48 to 76 s each on 16 vCPUs (AMD EPYC).", "r²SCAN+rVV10 relaxation in our DFT code (89 atoms): 2,220 s on 16 vCPUs (AMD EPYC).", "r²SCAN+rVV10 single point in our DFT code, 2 runs (89 to 103 atoms): 135 to 332 s each on 60 vCPUs (AMD EPYC).", "r²SCAN+rVV10 single points on the whole and its two parts in our DFT code (89 atoms): 250 s on 16 vCPUs (AMD EPYC).", "r²SCAN+rVV10 relaxation in our DFT code (103 atoms): 483 s on 60 vCPUs (AMD EPYC).", "r²SCAN+rVV10 single points on the whole and its two parts in our DFT code (103 atoms): 145 s on 60 vCPUs (AMD EPYC).", "single point in r²SCAN+rVV10, in our DFT code, 2 runs (56 to 70 atoms): 71 to 79 s each on 16 vCPUs (AMD EPYC, Intel Xeon)."]}